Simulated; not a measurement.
{"series": "Guests put into the same voids of amorphous Ti₃₇Al₂₇C₃₆, in which only the guest changes", "guest": "Zn", "host": "amorphous Ti₃₇Al₂₇C₃₆", "what": "One extra Zn atom, put in turn into each cell's roomiest void and the roomiest that lies 4.5 Å or more from that, and the lowest way that was found out of the place in which it comes to rest. That can be the site of a host atom, which it has pushed away. These are single hops, often uphill or with neighbours moving too, and not a path across the film.", "method": "Plane-wave PAW DFT in our DFT code, in neutral cells at the host's own lattice, with a Gaussian smearing of 0.1 eV and no vibrational terms. r²SCAN relaxed the atoms to about 0.025 eV/Å, and ran climbing-image elastic bands to 0.06, at the one k-point (¼, ¼, ¼) and without the program's default test that a top has only one unstable direction. Its energies are single points with a search for lower electronic states, on a shifted 2×2×2 mesh, with a smooth cutoff centred on 510 eV, and are extrapolated to no smearing. PBEsol and RPBE have the same structures, scaled to the host's volume in that functional, with no relaxation or search of their own, so a very low barrier can come out negative. They start from r²SCAN's state, or for a foreign guest from V to Ni afresh, with a moment on it.", "search": "The learned potential PET-MAD-S 1.6 let the guest fall, up to six times, to any lower state that it found within 2 Å or behind a barrier under 0.3 eV. It then pulled it in up to 16 directions until it rested in a well 2 Å or more away, and relaxed up to six of those paths. r²SCAN ran up to four of the lowest. From r²SCAN's start, another learned potential then made bands to up to 32 points around the guest, and r²SCAN ran up to three of the lowest. Where r²SCAN met a lower start, both searches proposed again from there, for up to six rounds in all. r²SCAN's lowest band from the last start that moves the guest 1.8 Å or more is given, with any that ends in a well preferred.", "definitions": "The solution energy is the cell's with the guest, less the host's and that of an atom of the guest's element. Where the host relaxed to a lower state once the guest was taken out, that state is the reference (host_settled_by_eV). The barrier is the path's top over its start, and the top over the element is the sum of those two. Any settling of the glass along the path counts in its top and end. An element's reference is its crystal, relaxed in each functional: hexagonal close-packed Zn. A rate is (kT/h) exp(−barrier/kT), with that prefactor assumed, for a guest that is already at the start. It ignores the hop back, and so is no rate of diffusion. Neighbours lie within 0.45 Å of the sum of the two covalent radii. Charges and volumes are Bader's, and are null where the program warned of unstable basins at or beside the guest, and for Be, whose charges proved erratic. Moments are Hirshfeld's, and in a host that is otherwise no magnet a small one on the cell alone may be an artefact. atoms_near lists those within 3.6 Å of the guest, by their x, y and z from it in Å. band is at the one k-point, and gives each image's distance of the guest from its start in Å, and its energy in eV. Of the other bands, an unfinished one was usually stopped as too high, so its top is no saddle, and one to no well ends under 0.05 eV below its top. band's_warnings are the program's own codes. estimated_change_at_a_relaxed_volume_eV comes from the pressures and the bulk modulus, and isn't included in any value.", "lab_check": "This missed its check. It rests on three loose measurements of Cu's activation energy, with a mark of 25% on average. The last probably includes the energy of solution, and our mean top over the element is 58% under it. We found no value that we could use for amorphous Ta–N, Ta–Si–N, Ti–Si–N, W–N or a carbide. In 32 scored cases in metallic glasses the same barrier was on average 53% off, and too low in all. So these single hops' barriers and rates shouldn't be taken for those of long-range diffusion. No solution energy was checked.", "known_errors": "Sites differ, so in nitrides and carbides a case's mean solution energy has a standard error of about 0.24 eV (34% of its typical size), and its mean barrier one of 0.23 eV (18%). In other hosts those are 0.16 eV (26%) and 0.18 eV (16%). A missed path leaves a barrier too high, and a missed site leaves a solution energy too high and usually its barrier too low. A settling of the glass that no run exposed counts as binding, and leaves a solution energy too low. The later rounds of the search lowered the first round's top by over 0.1 eV in 161 of 791 voids. In 5% of hops the motion across the top is chiefly the host's, so the barrier of the guest's own step may differ. In 15 cases, a search twice as hard from another seed moved 90 solution energies by a mean of 0.24 eV (31% of their mean size): 22 down and 14 up by over 0.1 eV, and at worst by 2.0. It moved 88 barriers by a mean of 0.29 eV (22% of their mean size): 22 down and 24 up by over 0.1 eV, and at worst by 2.5. It moved those 15 cases' mean barriers by a mean of 0.16 eV (12% of their mean size). Going from the one k-point to the mesh moved 1309 barriers of voids and vacancies by a mean of 0.05 eV (5% of their mean size), and a 3×3×3 mesh then moved 16 voids' barriers by a mean of 0.02 eV (1% of their mean size). VASP's r²SCAN, on the same structures, differed from 23 barriers by a mean of 0.005 eV (0.5% of their mean size). The test of a top's order left 13 voids' barriers unchanged, 12 of them in metallic glasses. Three more, in trial cells of nitrides, gave no comparison, as the repeat found a lower start. No larger cell was tried.", "the_host": {"cells": "3 periodic cells with no surface, chosen from four or five for a low energy and no strong Bragg peak, though so small a cell can be partly ordered or demixed. Learned potentials quenched them from the melt (NEP89, under 1 GPa, at about 8 and 10 K/ps; PET-MAD-S 1.6 at about 200 K/ps). The learned PET-MAD-S 1.6 annealed each briefly and kept whichever of 550 or more local disturbances, swaps of unlike atoms among them, lowered it, and r²SCAN relaxed it to about zero stress. Such a glass can still settle further, and a deposited film can be more porous, less pure or crystalline.", "atoms_in_a_cell": {"Al": 30, "C": 40, "Ti": 40}, "in_r²SCAN_without_spin": {"density_g_cm3": 3.9, "one_cell's_rough_bulk_modulus_GPa": 140, "states_at_the_Fermi_level_per_eV_and_atom": 0.38}}, "over_the_voids": {"solution_energy_eV": {"count": 6, "mean": {"r²SCAN": 0.4, "PBEsol": 0.27, "RPBE": 0.5}, "r²SCAN's_range": [-0.37, 1.25], "r²SCAN's_standard_error": 0.26, "methods'_agreement_beyond_0.05_eV": {"on_each_member's_sign": {"agree": 5, "disagree": 1}, "on_each_pair's_order": {"agree": 15, "disagree": 0}}}, "barrier_eV": {"count": 6, "mean": {"r²SCAN": 0.95, "PBEsol": 0.98, "RPBE": 0.88}, "r²SCAN's_range": [0.74, 1.18], "r²SCAN's_standard_error": 0.06, "methods'_agreement_beyond_0.05_eV": {"on_each_member's_sign": {"agree": 6, "disagree": 0}, "on_each_pair's_order": {"agree": 8, "disagree": 1, "too_close_to_tell": 6}}}, "top_over_the_element_eV": {"count": 6, "mean": {"r²SCAN": 1.35, "PBEsol": 1.26, "RPBE": 1.37}, "r²SCAN's_range": [0.58, 2.28], "r²SCAN's_standard_error": 0.29, "methods'_agreement_beyond_0.05_eV": {"on_each_member's_sign": {"agree": 6, "disagree": 0}, "on_each_pair's_order": {"agree": 14, "disagree": 0, "too_close_to_tell": 1}}}}, "voids": [{"cell": 1, "doubts": ["Some of these results are doubtful; see the notes after them."], "solution_energy_eV": {"r²SCAN": -0.37, "PBEsol": -0.44, "RPBE": -0.26}, "barrier_eV": {"r²SCAN": 0.95, "PBEsol": 1.08, "RPBE": 1.0}, "top_over_the_element_eV": {"r²SCAN": 0.58, "PBEsol": 0.63, "RPBE": 0.74}, "end_over_start_eV": {"r²SCAN": 0.82, "PBEsol": 1.02, "RPBE": 0.92}, "log10_of_the_hop's_rate_per_s": {"100 °C": {"r²SCAN": 0.1, "PBEsol": -1.7, "RPBE": -0.6, "spread": 1.8}, "400 °C": {"r²SCAN": 6.0, "PBEsol": 5.1, "RPBE": 5.7, "spread": 0.9}}, "host_settled_by_eV": {"r²SCAN": 0.7}, "in_r²SCAN": {"start's_distance_from_the_void_Å": 2.1, "at_the_start": {"neighbours": {"Al": {"count": 3, "shortest_Å": 2.51, "mean_Å": 2.6}, "Ti": {"count": 5, "shortest_Å": 2.5, "mean_Å": 2.72}}, "charge_e": null, "moment_μB": 0.0, "atoms_near": "Ti -0.50 2.39 0.55; C 2.14 -1.31 0.12; Al 2.38 0.79 0.22; Al -0.94 -1.93 1.35; Ti 0.56 -2.17 -1.33; Ti -1.25 0.27 -2.36; Al -2.66 0.75 -0.09; Ti 1.48 -1.05 2.11; Ti 0.90 2.37 -1.69; Al -2.57 -1.86 -0.94; Al 1.54 0.23 -2.92; C -1.20 -1.88 -2.55; C -1.17 2.44 -2.20"}, "host_atoms_displaced_over_1_Å_at_the_start": {"Al": 1, "C": 1}, "rise_in_the_cell's_pressure_on_insertion_GPa": 1.03, "estimated_change_at_a_relaxed_volume_eV": {"solution_energy": -0.06, "barrier": -0.03}, "at_the_top": {"neighbours": {"Al": {"count": 4, "shortest_Å": 2.33, "mean_Å": 2.38}, "Ti": {"count": 3, "shortest_Å": 2.56, "mean_Å": 2.79}}, "charge_e": null, "moment_μB": 0.0, "atoms_near": "Al -0.54 -1.77 -1.42; Al -0.95 1.85 -1.19; Al 1.16 -1.81 1.06; Al -0.73 0.70 2.18; Ti 1.24 2.19 0.49; Ti 0.73 0.55 -2.66; Ti -1.43 -2.12 1.58; Al -2.95 0.46 0.43; C -0.65 2.99 0.26; C 0.84 -1.50 -2.95; Ti 2.55 -1.67 -1.57; Ti -2.58 0.22 -2.34; C -1.32 -3.22 -0.33"}, "moving_most_across_the_top": "the guest", "at_the_end": {"neighbours": {"Al": {"count": 5, "shortest_Å": 2.32, "mean_Å": 2.42}, "Ti": {"count": 4, "shortest_Å": 2.75, "mean_Å": 2.86}}, "charge_e": null, "moment_μB": 0.0}, "jump_Å": 2.68, "neighbours_left_behind": 4, "other_atoms_that_moved_over_1_Å": ["Al 1.3"], "band": [[0.0, 0.0], [0.4, 0.05], [0.8, 0.2], [1.1, 0.45], [1.6, 0.75], [2.1, 0.95], [2.4, 0.88], [2.7, 0.78]], "moved_with_spin": false, "rise_in_the_cell's_pressure_from_start_to_top_GPa": 0.33}, "notes_on_the_results": {"doubts": ["The guest was still finding lower places when its search ended, so fewer ways out of the last were tried.", "The host settled by 0.7 eV around this guest, so its cell is no longer quite the one that other guests met."]}}, {"cell": 1, "doubts": ["Some of these results are doubtful; see the notes after them."], "solution_energy_eV": {"r²SCAN": 1.04, "PBEsol": 0.87, "RPBE": 1.11}, "barrier_eV": {"r²SCAN": 0.97, "PBEsol": 0.91, "RPBE": 0.88}, "top_over_the_element_eV": {"r²SCAN": 2.01, "PBEsol": 1.78, "RPBE": 1.99}, "end_over_start_eV": {"r²SCAN": 0.82, "PBEsol": 0.82, "RPBE": 0.8}, "log10_of_the_hop's_rate_per_s": {"100 °C": {"r²SCAN": -0.2, "PBEsol": 0.6, "RPBE": 1.0, "spread": 1.2}, "400 °C": {"r²SCAN": 5.9, "PBEsol": 6.4, "RPBE": 6.5, "spread": 0.6}}, "host_settled_by_eV": {"r²SCAN": 0.95}, "in_r²SCAN": {"start's_distance_from_the_void_Å": 0.5, "at_the_start": {"neighbours": {"Al": {"count": 4, "shortest_Å": 2.41, "mean_Å": 2.55}, "C": {"count": 1, "shortest_Å": 2.06, "mean_Å": 2.06}, "Ti": {"count": 4, "shortest_Å": 2.46, "mean_Å": 2.58}}, "charge_e": null, "moment_μB": 0.0, "atoms_near": "C 0.18 1.57 1.32; Al -0.11 -0.10 -2.41; Al 1.92 -1.16 -0.97; Ti -1.26 0.26 2.10; Ti -2.04 -1.51 -0.31; Ti 2.00 0.27 1.62; Al 0.44 -2.45 0.83; Ti 0.20 2.53 -0.91; Al -2.39 1.24 -0.27; C -2.10 -0.02 -1.86; C 1.36 2.41 1.13; C -3.03 -0.35 1.00; C 3.22 0.17 -0.16; C -1.25 -2.26 1.95; C 1.05 -1.68 -2.66; C 0.62 1.79 -2.76; C 2.02 -1.76 2.26; Al 2.70 2.27 -0.28"}, "host_atoms_displaced_over_1_Å_at_the_start": {"C": 3}, "rise_in_the_cell's_pressure_on_insertion_GPa": 1.02, "estimated_change_at_a_relaxed_volume_eV": {"solution_energy": -0.01, "barrier": 0.01}, "at_the_top": {"neighbours": {"Al": {"count": 4, "shortest_Å": 2.39, "mean_Å": 2.6}, "C": {"count": 1, "shortest_Å": 2.08, "mean_Å": 2.08}, "Ti": {"count": 3, "shortest_Å": 2.62, "mean_Å": 2.8}}, "charge_e": null, "moment_μB": 0.0, "cell's_moment_μB": 1.2, "atoms_near": "C -1.42 0.70 -1.35; Al 1.56 -1.29 1.27; Al 0.40 1.17 -2.25; Ti -2.46 -0.89 -0.08; Al 2.53 0.05 -0.71; Ti -0.48 1.41 2.24; Al -1.58 2.33 -0.08; C -2.41 0.58 1.42; C 1.67 -0.45 -2.37; Ti 0.82 -2.33 -1.86; Al -1.43 -2.07 2.05; C 0.87 2.90 1.67; Ti 2.56 1.48 1.81; Ti -1.62 -0.38 -3.17"}, "moving_most_across_the_top": "the guest", "at_the_end": {"neighbours": {"Al": {"count": 5, "shortest_Å": 2.47, "mean_Å": 2.75}, "C": {"count": 1, "shortest_Å": 2.19, "mean_Å": 2.19}, "Ti": {"count": 4, "shortest_Å": 2.49, "mean_Å": 2.86}}, "charge_e": null, "moment_μB": 0.0, "cell's_moment_μB": 1.1}, "jump_Å": 2.36, "neighbours_left_behind": 5, "other_atoms_that_moved_over_1_Å": ["Ti 1.6", "C 1.4", "C 1.4", "Al 1.1"], "band": [[0.0, 0.0], [0.1, 0.19], [0.1, 0.43], [0.2, 0.72], [0.7, 0.81], [1.5], [2.4, 0.73]], "other_bands'_tops_eV": ["1.16", "1.55", "1.10 (unfinished)", "1.61 (unfinished)", "2.26 (unfinished)"], "proposed_paths_that_gave_no_band": 1, "moved_with_spin": false, "rise_in_the_cell's_pressure_from_start_to_top_GPa": -0.13}, "notes_on_the_results": {"doubts": ["The host settled by 0.9 eV around this guest, so its cell is no longer quite the one that other guests met."]}}, {"cell": 2, "solution_energy_eV": {"r²SCAN": -0.07, "PBEsol": -0.21, "RPBE": 0.11}, "barrier_eV": {"r²SCAN": 0.82, "PBEsol": 0.88, "RPBE": 0.73}, "top_over_the_element_eV": {"r²SCAN": 0.75, "PBEsol": 0.67, "RPBE": 0.84}, "end_over_start_eV": {"r²SCAN": 0.37, "PBEsol": 0.48, "RPBE": 0.38}, "log10_of_the_hop's_rate_per_s": {"100 °C": {"r²SCAN": 1.8, "PBEsol": 1.1, "RPBE": 3.0, "spread": 1.9}, "400 °C": {"r²SCAN": 7.0, "PBEsol": 6.6, "RPBE": 7.7, "spread": 1.1}}, "in_r²SCAN": {"start's_distance_from_the_void_Å": 0.3, "at_the_start": {"neighbours": {"Al": {"count": 5, "shortest_Å": 2.44, "mean_Å": 2.54}, "Ti": {"count": 3, "shortest_Å": 2.62, "mean_Å": 2.71}}, "charge_e": null, "moment_μB": 0.0, "atoms_near": "Al -2.16 0.95 -0.62; Al 0.39 -2.13 -1.26; Al -0.71 0.60 2.35; Al 0.22 -1.89 1.67; Ti 1.89 0.27 -1.80; Al -2.11 -1.69 -0.19; Ti 0.64 2.60 0.57; Ti 2.07 0.46 1.76; C 2.36 1.51 -0.10; Al -0.41 2.35 -2.01; Al 2.65 -1.94 0.12"}, "host_atoms_displaced_over_1_Å_at_the_start": {}, "rise_in_the_cell's_pressure_on_insertion_GPa": 0.5, "estimated_change_at_a_relaxed_volume_eV": {"solution_energy": -0.01, "barrier": -0.01}, "at_the_top": {"neighbours": {"Al": {"count": 5, "shortest_Å": 2.38, "mean_Å": 2.59}, "Ti": {"count": 1, "shortest_Å": 2.48, "mean_Å": 2.48}}, "charge_e": null, "moment_μB": 0.0, "atoms_near": "Al -1.76 1.47 0.62; Al 0.77 -2.32 -0.20; Ti 2.23 0.70 -0.85; Al -1.92 -1.38 0.84; Al -1.41 0.75 -2.30; Al 0.53 -1.30 2.42; Al -0.16 2.73 -1.09; Al -1.41 -2.28 -1.63; Al -0.45 1.00 3.09; C 2.64 1.89 0.84; Ti 0.87 2.92 1.46; Ti 0.83 -1.21 -3.10; Al 2.94 -1.58 1.04"}, "moving_most_across_the_top": "the guest", "at_the_end": {"neighbours": {"Al": {"count": 6, "shortest_Å": 2.37, "mean_Å": 2.56}, "Ti": {"count": 3, "shortest_Å": 2.71, "mean_Å": 2.88}}, "charge_e": null, "moment_μB": 0.0}, "jump_Å": 2.09, "neighbours_left_behind": 4, "other_atoms_that_moved_over_1_Å": [], "band": [[0.0, 0.0], [0.2, 0.15], [0.6, 0.52], [1.1, 0.72], [1.4, 0.63], [1.7, 0.46], [1.9, 0.33], [2.1, 0.29]], "other_bands'_tops_eV": ["0.72", "0.76", "0.77", "1.13 (unfinished)", "1.14 (unfinished)"], "moved_with_spin": false, "rise_in_the_cell's_pressure_from_start_to_top_GPa": 0.28}}, {"cell": 2, "doubts": ["Some of these results are doubtful; see the notes after them."], "solution_energy_eV": {"r²SCAN": 0.19, "PBEsol": 0.14, "RPBE": 0.33}, "barrier_eV": {"r²SCAN": 0.74, "PBEsol": 0.86, "RPBE": 0.66}, "top_over_the_element_eV": {"r²SCAN": 0.94, "PBEsol": 1.0, "RPBE": 0.99}, "end_over_start_eV": {"r²SCAN": 0.7, "PBEsol": 0.78, "RPBE": 0.56}, "log10_of_the_hop's_rate_per_s": {"100 °C": {"r²SCAN": 2.9, "PBEsol": 1.3, "RPBE": 4.0, "spread": 2.7}, "400 °C": {"r²SCAN": 7.6, "PBEsol": 6.7, "RPBE": 8.2, "spread": 1.5}}, "in_r²SCAN": {"start's_distance_from_the_void_Å": 0.6, "at_the_start": {"neighbours": {"Al": {"count": 3, "shortest_Å": 2.35, "mean_Å": 2.53}, "C": {"count": 1, "shortest_Å": 2.08, "mean_Å": 2.08}, "Ti": {"count": 6, "shortest_Å": 2.48, "mean_Å": 2.77}}, "charge_e": null, "moment_μB": 0.0, "atoms_near": "C 0.16 -2.04 0.38; Al 0.31 2.01 1.19; Ti 0.61 -1.31 -2.02; Al 0.38 1.66 -1.82; Ti 0.03 -1.12 2.33; Al 2.57 0.47 -0.78; Ti -2.23 0.91 1.28; Ti -2.01 0.41 -1.84; Ti -2.00 -2.01 0.29; C 0.67 -2.92 -0.64; C -1.46 -1.84 -2.18; C -2.17 -1.04 2.18; Ti 2.30 -2.16 0.76; C -3.27 0.01 -0.33; Al 2.43 0.51 2.20"}, "host_atoms_displaced_over_1_Å_at_the_start": {}, "rise_in_the_cell's_pressure_on_insertion_GPa": 1.12, "estimated_change_at_a_relaxed_volume_eV": {"solution_energy": -0.05, "barrier": -0.01}, "at_the_top": {"neighbours": {"Al": {"count": 4, "shortest_Å": 2.39, "mean_Å": 2.49}, "Ti": {"count": 4, "shortest_Å": 2.69, "mean_Å": 2.86}}, "charge_e": null, "moment_μB": 0.0, "atoms_near": "Al 1.67 0.68 -1.57; Al -1.45 1.64 1.11; Al 0.80 0.33 2.37; Al -1.32 1.38 -1.75; C -1.44 -2.23 0.28; Ti 0.65 -2.50 0.72; Ti -1.11 -1.41 -2.01; Ti -1.59 -1.24 2.09; Al 0.35 3.01 -0.60; C 0.45 -1.64 2.61; Ti 3.01 -0.77 0.39; Al 2.44 1.83 0.75; C -1.04 -3.12 -0.74; C 2.73 0.42 2.21; Al 2.11 -2.11 -1.91"}, "moving_most_across_the_top": "the guest", "at_the_end": {"neighbours": {"Al": {"count": 6, "shortest_Å": 2.49, "mean_Å": 2.68}, "Ti": {"count": 3, "shortest_Å": 2.76, "mean_Å": 2.81}}, "charge_e": null, "moment_μB": 0.0}, "jump_Å": 2.12, "neighbours_left_behind": 5, "other_atoms_that_moved_over_1_Å": ["Al 1.8"], "band": [[0.0, 0.0], [0.4, 0.17], [0.9, 0.54], [1.3, 0.69], [1.7, 0.73], [1.8, 0.73], [2.0, 0.69], [2.1, 0.68]], "other_bands'_tops_eV": ["0.74", "1.52 (unfinished)", "1.76 (unfinished)", "2.01 (unfinished)"], "moved_with_spin": false, "rise_in_the_cell's_pressure_from_start_to_top_GPa": 0.15}, "notes_on_the_results": {"doubts": ["The end lies under 0.05 eV below the top, on the band or in the single points, so the guest may fall straight back."]}}, {"cell": 3, "solution_energy_eV": {"r²SCAN": 0.36, "PBEsol": 0.25, "RPBE": 0.4}, "barrier_eV": {"r²SCAN": 1.18, "PBEsol": 1.12, "RPBE": 1.08}, "top_over_the_element_eV": {"r²SCAN": 1.53, "PBEsol": 1.37, "RPBE": 1.48}, "end_over_start_eV": {"r²SCAN": 0.73, "PBEsol": 0.73, "RPBE": 0.71}, "log10_of_the_hop's_rate_per_s": {"100 °C": {"r²SCAN": -3.0, "PBEsol": -2.2, "RPBE": -1.8, "spread": 1.2}, "400 °C": {"r²SCAN": 4.3, "PBEsol": 4.8, "RPBE": 5.0, "spread": 0.7}}, "in_r²SCAN": {"start's_distance_from_the_void_Å": 1.6, "at_the_start": {"neighbours": {"Al": {"count": 6, "shortest_Å": 2.48, "mean_Å": 2.6}, "C": {"count": 1, "shortest_Å": 2.12, "mean_Å": 2.12}, "Ti": {"count": 1, "shortest_Å": 2.75, "mean_Å": 2.75}}, "charge_e": null, "moment_μB": 0.0, "atoms_near": "C -0.21 1.86 0.99; Al 0.33 -2.46 0.14; Al -1.71 0.29 -1.81; Al 2.25 0.98 0.56; Al -0.62 -0.82 2.39; Al 1.99 -0.81 -1.57; Ti -2.14 1.25 1.18; Al -2.40 -1.42 0.30; C 0.97 2.60 1.08; C 0.97 0.36 -2.86; C -3.26 0.18 -0.53; Ti -0.75 3.44 -0.31; C 1.38 -2.87 -1.54"}, "host_atoms_displaced_over_1_Å_at_the_start": {}, "rise_in_the_cell's_pressure_on_insertion_GPa": 0.77, "estimated_change_at_a_relaxed_volume_eV": {"solution_energy": -0.02, "barrier": -0.01}, "at_the_top": {"neighbours": {"Al": {"count": 6, "shortest_Å": 2.32, "mean_Å": 2.52}}, "charge_e": null, "moment_μB": 0.0, "atoms_near": "Al 1.40 1.83 -0.23; Al -0.77 -2.00 -0.90; Al -1.65 -0.06 1.68; Al 1.02 -0.14 -2.33; Al 0.45 -2.23 1.46; Al 0.72 0.74 2.68; Al 2.87 -0.47 0.22; C -1.20 2.66 0.20; C 2.53 1.06 1.53; C 0.02 3.31 0.24; C 0.54 -2.28 -2.40; Al -3.34 -0.77 -0.38; C -0.21 1.08 -3.42"}, "moving_most_across_the_top": "the guest", "at_the_end": {"neighbours": {"Al": {"count": 6, "shortest_Å": 2.43, "mean_Å": 2.54}, "C": {"count": 1, "shortest_Å": 2.23, "mean_Å": 2.23}, "Ti": {"count": 1, "shortest_Å": 3.19, "mean_Å": 3.19}}, "charge_e": null, "moment_μB": 0.0}, "jump_Å": 2.67, "neighbours_left_behind": 5, "other_atoms_that_moved_over_1_Å": [], "band": [[0.0, 0.0], [0.3, 0.16], [0.8, 0.78], [1.4, 1.13], [1.9, 1.04], [2.4, 0.86], [2.7, 0.79]], "other_bands'_tops_eV": ["1.13", "1.41 (unfinished)", "1.65 (unfinished)", "1.68 (unfinished)", "1.70 (unfinished)"], "moved_with_spin": false, "rise_in_the_cell's_pressure_from_start_to_top_GPa": 0.25}}, {"cell": 3, "solution_energy_eV": {"r²SCAN": 1.25, "PBEsol": 1.03, "RPBE": 1.29}, "barrier_eV": {"r²SCAN": 1.03, "PBEsol": 1.06, "RPBE": 0.9}, "top_over_the_element_eV": {"r²SCAN": 2.28, "PBEsol": 2.08, "RPBE": 2.19}, "end_over_start_eV": {"r²SCAN": 0.65, "PBEsol": 0.87, "RPBE": 0.58}, "log10_of_the_hop's_rate_per_s": {"100 °C": {"r²SCAN": -1.0, "PBEsol": -1.4, "RPBE": 0.7, "spread": 2.1}, "400 °C": {"r²SCAN": 5.4, "PBEsol": 5.2, "RPBE": 6.4, "spread": 1.2}}, "in_r²SCAN": {"start's_distance_from_the_void_Å": 0.4, "at_the_start": {"neighbours": {"Al": {"count": 3, "shortest_Å": 2.49, "mean_Å": 2.59}, "C": {"count": 2, "shortest_Å": 2.0, "mean_Å": 2.05}, "Ti": {"count": 4, "shortest_Å": 2.49, "mean_Å": 2.57}}, "charge_e": null, "moment_μB": 0.0, "atoms_near": "C -1.41 0.26 -1.39; C -0.40 -0.02 2.06; Ti 0.03 2.10 1.33; Al 2.20 -0.19 -1.15; Al 1.58 -0.07 1.93; Ti -0.85 -2.04 1.27; Ti -0.17 -1.48 -2.08; Ti 0.01 1.47 -2.24; Al -2.53 -1.05 -0.51; Al -2.26 1.83 -0.41; Al 1.60 -2.52 -0.22; C 1.19 -0.07 -2.95; C -1.49 -0.45 2.91; Al 2.20 2.63 -0.75; C -1.66 -3.09 -0.65"}, "host_atoms_displaced_over_1_Å_at_the_start": {}, "rise_in_the_cell's_pressure_on_insertion_GPa": 1.65, "estimated_change_at_a_relaxed_volume_eV": {"solution_energy": -0.08, "barrier": 0.0}, "at_the_top": {"neighbours": {"Al": {"count": 3, "shortest_Å": 2.4, "mean_Å": 2.55}, "C": {"count": 2, "shortest_Å": 2.17, "mean_Å": 2.29}, "Ti": {"count": 4, "shortest_Å": 2.48, "mean_Å": 2.64}}, "charge_e": null, "moment_μB": 0.0, "atoms_near": "C -1.96 0.16 -0.92; Al 1.70 -1.15 -1.26; C 0.45 -0.11 -2.37; Al 0.81 -0.32 2.29; Ti -0.70 1.85 1.50; Ti -0.91 -1.62 -1.73; Ti -0.80 1.48 -1.99; C -1.19 -0.15 2.43; Al 1.43 2.36 -0.42; Ti -1.41 -2.07 1.54; Al 0.89 -3.04 0.11; Al -3.18 -1.10 -0.12; Al -3.01 1.71 -0.17"}, "moving_most_across_the_top": "the guest", "at_the_end": {"neighbours": {"Al": {"count": 4, "shortest_Å": 2.28, "mean_Å": 2.4}, "Ti": {"count": 4, "shortest_Å": 2.53, "mean_Å": 2.78}}, "charge_e": null, "moment_μB": 0.0}, "jump_Å": 2.18, "neighbours_left_behind": 5, "other_atoms_that_moved_over_1_Å": [], "band": [[0.0, 0.0], [0.1, 0.14], [0.3, 0.7], [0.8, 0.97], [1.4, 0.73], [1.9, 0.36], [1.9, 0.29], [2.0, 0.34], [2.1, 0.48], [2.2, 0.53]], "band's_warnings": ["neb_end_point"], "other_bands'_tops_eV": ["0.97", "1.06", "1.18 (unfinished)", "1.19 (unfinished)", "1.30 (unfinished)"], "moved_with_spin": false, "rise_in_the_cell's_pressure_from_start_to_top_GPa": -0.04}}], "run_times": ["a search for paths on the learned potential PET-MAD-S 1.6 (111 atoms): 2,247 s on 16 vCPUs (Intel Xeon).", "r²SCAN relaxations and elastic bands in our DFT code, for a guest in a void, 14 runs (111 atoms): 485 to 2,488 s each on 16 vCPUs (AMD EPYC 9755, Intel Xeon, Intel Xeon 6975P-C).", "searches for saddles and their ends with a learned potential, and not DFT, 9 runs (111 atoms): 26 to 159 s each on one shared H100.", "a search for paths on the learned potential PET-MAD-S 1.6, 3 runs (111 atoms): 1,881 to 2,953 s each on 4 vCPUs (AMD EPYC, Intel Xeon).", "r²SCAN relaxations and elastic bands in our DFT code, for a guest in a void, 4 runs (111 atoms): 40 to 58 s each on one H100.", "searches for lower electronic states, and single points in r²SCAN, PBEsol and RPBE, in our DFT code, 4 runs (110 to 111 atoms): 32 to 112 s each on one H100.", "searches for lower electronic states, and single points in r²SCAN, PBEsol and RPBE, in our DFT code, 4 runs (111 atoms): 1,227 to 2,775 s each on 16 vCPUs (AMD EPYC 9755, Intel Xeon).", "r²SCAN relaxation of an element's crystal in our DFT code (2 atoms): 9 s on 8 vCPUs (AMD EPYC).", "PBEsol relaxation of an element's crystal in our DFT code (2 atoms): 6 s on 8 vCPUs (AMD EPYC).", "RPBE relaxation of an element's crystal in our DFT code (2 atoms): 7 s on 8 vCPUs (AMD EPYC).", "searches for lower electronic states, and single points in r²SCAN, PBEsol and RPBE, in our DFT code, 3 runs (110 atoms): 23 to 27 s each on one H200."]}